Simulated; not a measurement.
{"formula": "K2Bi(IO3)5", "space_group": "Aem2", "property": "Bader charges", "method": {"name": "r²SCAN, with Bader's analysis of the density", "program": "our DFT code", "known_error": "In our tests on over 100 crystals, our DFT code's and VASP's mean charges of an element differed by 0.01 e in the median, and by about 0.3 e at most, in perchlorates, where our DFT code's match a calculation with all the electrons."}, "notes": ["A Bader charge is not an oxidation state: in a salt it's usually smaller, and in an alloy it also counts how the atoms share the space.", "Our own script averages the atoms' charges, and gives any maximum of the density on a bond between two like atoms of a non-metal or metalloid to those atoms.", "The values leave out spin–orbit coupling.", "The remaining notes are on the crystal's structure and ground state.", "With spin–orbit coupling a gap in r²SCAN is usually too narrow, so it needn't be nearer the real one than the gap without."], "caution": "The crystal's structure or ground state is in some doubt; see the notes after the results.", "structure": {"cell": {"a": 8.233, "b": 23.176, "c": 8.225}, "sites": [["K", "4a", 0, 0, 0], ["K", "4c", 0.4916, 0.25, 0.0097], ["Bi", "4b", 0.5, 0, 0.4302], ["I", "4c", 0.0498, 0.25, 0.4769], ["I", "8d", 0.2432, 0.1361, 0.7809], ["I", "8d", 0.2654, 0.1055, 0.2683], ["O", "4c", 0.0968, 0.25, 0.6948], ["O", "8d", 0.0624, 0.0778, 0.2456], ["O", "8d", 0.1883, 0.192, 0.4229], ["O", "8d", 0.197, 0.1679, 0.9778], ["O", "8d", 0.286, 0.0634, 0.8538], ["O", "8d", 0.3039, 0.0794, 0.4761], ["O", "8d", 0.381, 0.0423, 0.1875], ["O", "8d", 0.4451, 0.166, 0.7566]], "relaxed_in": "r²SCAN", "starting_structure": "a measured one from the Crystallography Open Database"}, "values": {"mean_charges_e": {"K": 0.89, "Bi": 2.14, "I": 2.69, "O": -1.16}, "mean_basin_volumes_Å3": {"K": 20.6, "Bi": 16.5, "I": 16.5, "O": 16.7}}, "ground_state": {"method": "r²SCAN", "program": "our DFT code", "energy_above_hull_meV_per_atom": 0, "magnetic_order": "none"}, "notes_on_the_results": {"notes": ["The remaining notes are on the crystal's structure and ground state.", "The ground state's band edges weren't searched for again with spin–orbit coupling, so its gap with that may be too wide.", "Without spin–orbit coupling, a wide gap in r²SCAN of an oxide of Bi is typically within about 10% of the measured edge of absorption."]}, "run_times": {"this_property": ["Our DFT code, r²SCAN single point with Bader charges (46 atoms, 75 k-points): 59 s on 16 vCPUs (AMD EPYC)."]}}